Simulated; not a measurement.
{"formula": "ThOSe", "space_group": "P4/nmm", "property": "point defect", "of": {"defect": "F on Se's site"}, "method": {"name": "DD-RSH-CAM supercell at one k-point, with the atoms held where r²SCAN left them after a search in PBEsol, and corrected for its size", "program": "VASP 6.6.1, with our DFT code for the band gap and the permittivities, and pydefect 0.10.1 for the correction", "known_error": "Seventeen donors' levels were 0.19 eV from measured ones on average, but the six deeper than 0.1 eV were 0.4 off and the worst 1.7."}, "notes": ["Charges from +1 to −1 were calculated, in a supercell of 48 atoms whose images lie 10.7 Å apart. There, at one mean-value k-point, away from Γ, VASP relaxed ten defect structures with PBEsol, and then, with r²SCAN, the best at each charge that the defect held. A relaxation stops, often at its first step in the second functional, once it is predicted to gain under 4 meV more in the first or 8 meV in the second, and that gain is counted. One that runs out of steps may have up to 50 meV left. The size correction (after Kumagai and Oba) uses a static permittivity of 22 to 26 by axis.", "Only the nearest neighbours are listed, so longer bonds may be left out.", "A shallow level's depth isn't the hybrid's own, since the model takes its mass and permittivity from the study in r²SCAN.", "The remaining notes are on the crystal's structure and ground state.", "The gap in r²SCAN is typically 20 to 30% too narrow, by our tests.", "With spin–orbit coupling a gap in r²SCAN is usually too narrow, so it needn't be nearer the real one than the gap without."], "caution": "Some of these results are doubtful; see the notes after them.", "structure": {"origin_choice": 2, "cell": {"a": 4.038, "c": 7.071}, "sites": [["Th", "2c", 0.25, 0.25, 0.1876], ["O", "2a", 0.75, 0.25, 0], ["Se", "2c", 0.25, 0.25, 0.6384]], "relaxed_in": "r²SCAN", "starting_structure": "a measured one from the Crystallography Open Database"}, "values": {"host_band_gap_eV": 1.77, "stable_charges": [1, 0], "transition_levels": [{"charges": "+1/0", "above_valence_band_eV": 1.76, "below_conduction_band_eV": 0.01, "kind": "shallow donor"}]}, "ground_state": {"method": "r²SCAN", "program": "our DFT code", "energy_above_hull_meV_per_atom": 0, "magnetic_order": "none"}, "notes_on_the_results": {"notes": ["VASP then ran DD-RSH-CAM on two of the defect's structures and on the perfect cell, with the atoms held. Those are the states that were stable in r²SCAN or might become so, and the hybrid hasn't tested any other charge. The valence-band top is the perfect cell's highest level, moved by r²SCAN's step from its k-point to the true top, and the gap of 1.8 eV is DD-RSH-CAM's by our DFT code. These values leave out spin–orbit coupling, which narrows the ground state's gap by 0.20 eV. DD-RSH-CAM's share of exact exchange falls from 100% at short range to 13% at long range, which is the inverse of the crystal's electronic permittivity, and is half way between at 0.3 Å. Where a band edge is made of f levels, DD-RSH-CAM's gap can be far too wide. In our tests of CeO₂ and ThO₂, whose f shells are empty, it is 5.0 and 7.3 eV, where HSE06 gives 3.6 and 6.1.", "As the Fermi level rises through the gap, the defect's charge goes from +1 to 0. (+1/0) is shallow: no deeper state of its electron was found, and a hydrogen-like model with a calculated band mass of 0.5 free-electron masses binds it by roughly 0.011 eV. No negative state was found to be stable in the gap.", "Counting from the valence-band top, the study from r²SCAN's energies, in HSE06's gap of 1.6 eV, has (+1/0) shallow, about 0.011 eV from the conduction-band bottom by a hydrogen-like model.", "At a charge of +1, it has 2 Th at 2.51 Å, 4 O at 2.57 to 3.28 Å and 2 Se at 3.38 Å, where Se had 5 Th at 3.11 to 3.19 Å, 4 O at 3.26 Å and 4 Se at 3.46 Å (of which 3 Th are now 3.49 to 3.83 Å away and 2 Se are now 3.99 Å away), and lies 0.8 Å off the site.", "In DD-RSH-CAM some of the charge is in a band at a charge of 0, so that state is left out.", "Much of the conduction-band bottom lies on Th, whose 5f levels r²SCAN misplaces, so the defect's levels are less sure than usual. At a charge of −1 the extra electrons spread widely from each of the search's usual starting structures that settled in PBEsol, whose conduction band lies too low. So four distorted starting structures were relaxed again at a k-point where that band lies 0.45 eV higher. None gave a settled structure with those electrons localised in the gap. A DX centre isn't ruled out.", "These further numbers aren't settled. A state at a charge of 0 isn't counted, since some of the charge is in a band. If it is counted, then by DD-RSH-CAM's own states, at +1 and 0, (+1/0) lies 0.55 eV inside the conduction band. The energy of so spread an electron depends on the cell. At its one k-point, the perfect crystal's lowest empty level lies 0.77 eV above the conduction-band bottom, and the electron gains up to 0.25 eV by exchange with itself."]}, "run_times": {"this_property": ["Our DFT code, r²SCAN DFPT permittivity and Born charges with their ground state (6 atoms, 192 k-points, further k-points of its own for the field's response): 30 s on 4 vCPUs (AMD EPYC).", "Our DFT code, RPA@r²SCAN dielectric matrix at one q-point with its ground state (6 atoms, 4 k-points, 1,035 empty bands, 150 eV screening cutoff): 7 s on 16 vCPUs (AMD EPYC).", "Our DFT code, DD-RSH-CAM single point (6 atoms, 128 k-points): 18 s on 16 vCPUs (AMD EPYC).", "Our DFT code, r²SCAN single point (6 atoms, 72 k-points): 6 s on 4 vCPUs (AMD EPYC).", "Our DFT code, HSE06 single point (6 atoms, 128 k-points): 35 s on 16 vCPUs (AMD EPYC).", "Our DFT code, r²SCAN single point with band energies (6 atoms, 144 k-points, bands at 4 k-points): 7 s on 4 vCPUs (AMD EPYC).", "Our DFT code, r²SCAN DFPT Γ-point phonons, permittivity and Born charges with their ground state (6 atoms, 192 k-points, further k-points of its own for the field's response): 34 s on 16 vCPUs (AMD EPYC).", "pydefect, finite-size charge corrections, 11 runs: 2 to 3 s each on 4 vCPUs, summing to 24 s.", "Its runs, timed or not, include those on the perfect crystal, and the semilocal search for the defect's structures."]}}